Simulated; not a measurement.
{"formula": "Co3MnO8", "space_group": "R-3m", "property": "electric field gradients and quadrupole couplings", "method": {"name": "r²SCAN+U+rVV10 (U = 2.3 eV on Co and 1.7 eV on Mn)", "program": "dft", "known_error": "In our tests on 74 crystals, none a known magnet or with a U, 83 quadrupole couplings lay typically 10% from the measured ones, but small ones can be far off, and in four salts with nearly degenerate d orbitals Fe's Mössbauer splittings were mostly 1.6 to 3 times too large."}, "notes": ["The gradients are for atoms at rest. Vzz is the tensor's principal value of largest size. A coupling is the size of eQVzz/h, for the isotope's tabulated quadrupole moment Q (Stone, IAEA, INDC(NDS)-0833, 2021). A site's number counts its element's sites in the structure's order.", "The gradients are those of the magnetic state, whose order, uneven filling of the orbitals or slight distortion can give a site a gradient or an asymmetry that the structure's symmetry forbids. Where it makes a site's atoms differ, the largest is given. An NQR line leaves out the hyperfine field of that order, which would split it.", "The remaining notes are on the crystal's structure and ground state.", "In our tests on oxides, the gap in r²SCAN with a U missed measured ones by 0.5 eV on average, and was about as often too wide as too narrow.", "r²SCAN+U+rVV10 can choose the wrong magnetic order, or give one to a crystal that really has none."], "caution": "The crystal's structure or ground state is in some doubt; see the notes after the results.", "values": {"sites": {"Co": {"Vzz_1e21_V_per_m2": 13.0, "asymmetry": 0.41, "isotope": "59Co", "quadrupole_coupling_size_MHz": 132, "highest_NQR_line_MHz": 27.8}, "Mn": {"Vzz_1e21_V_per_m2": 2.39, "asymmetry": 0.27, "isotope": "55Mn", "quadrupole_coupling_size_MHz": 19.1, "highest_NQR_line_MHz": 5.65}, "O1": {"Vzz_1e21_V_per_m2": -3.22, "asymmetry": 0.03, "isotope": "17O", "quadrupole_coupling_size_MHz": 2.0, "highest_NQR_line_MHz": 0.599}, "O2": {"Vzz_1e21_V_per_m2": -3.78, "asymmetry": 0.61, "isotope": "17O", "quadrupole_coupling_size_MHz": 2.34, "highest_NQR_line_MHz": 0.661}}}, "structure": {"cell": {"a": 5.641, "c": 13.144}, "sites": [["Co", "9d", 0.5, 0, 0.5], ["Mn", "3b", 0, 0, 0.5], ["O", "6c", 0, 0, 0.2374], ["O", "18h", 0.1648, 0.8352, 0.0955]], "relaxed_in": "r²SCAN+U+rVV10 (U = 2.3 eV on Co and 1.7 eV on Mn)", "starting_structure": "a calculated one from the Alexandria database"}, "ground_state": {"method": "r²SCAN+U+rVV10", "program": "dft", "energy_above_hull_meV_per_atom": 175, "magnetic_order": "antiferromagnetic"}, "notes_on_the_results": {"notes": ["By Löwdin's projections, Co's d orbitals hold 7.06 electrons, and dxy + dx²−y² − (dxz + dyz)/2 − dz² is +0.35, with z along the axis of Vzz. These counts move charge from anions to cations, so they compare only between sites with like neighbours, and to about 0.03 electron. A positive imbalance makes Vzz more positive, but uneven p orbitals, which aren't counted, often outweigh it.", "The remaining notes are on the crystal's structure and ground state.", "Another structure of this formula, one from the Materials Project in space group P6_3mc, lies 17 meV per atom below the crystal.", "The electrons with a U may settle in several states, and this is the lowest that a search found in this cell."]}, "run_times": {"this_property": ["r²SCAN+U+rVV10 single point with electric field gradients (24 atoms, 216 k-points, spin-polarised): 2.6 min on 16 vCPUs (Intel Xeon).", "r²SCAN+U+rVV10 single point (24 atoms, 216 k-points, spin-polarised): 3.0 min on 16 vCPUs (Intel Xeon).", "Together these used 91 vCPU-minutes."]}}